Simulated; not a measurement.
{"material": "Pd(001) on SrMoO₃(110) (cubic perovskite structure)", "family": "metal films on metallic oxides", "design": {"metal": "Pd(001)", "substrate": "SrMoO3(110)"}, "interface": "Pd(001) on SrMoO₃(110) (cubic perovskite structure)", "metal_structure": "fcc", "model": "A clean film on a clean face, at 0 K. It is strained to a common cell with at least six of its atoms to a layer, and never to a smaller one or a multiple of that, even where the two lattices match, so it usually meets the face at many different sites. The work of adhesion is the work to part them, or twice the metal's surface energy if that is less. The contact angle follows from it by the Young–Dupré equation.", "method": "r²SCAN+rVV10 with PAW at 450 eV, in the DFT code. The learned potential PET-MAD searched for the face's reconstruction and the film's placing, and DFT relaxed the lowest that it found, with the ceramic's lower half held and the film's outer layers rigid. There is no dipole correction. Each material's crystal and surface energy, and an insulator's band edges, were calculated once beforehand, and aren't among this design's timed runs.", "check_against_measurements": {"summary": "No measurement of wetting was found for these crystals, so the values are unchecked. On insulating oxides and halides, the same method's changes were 0.73 J/m² off, against 0.84 for predicting none.", "properties": {}}, "warnings": ["This face is polar, so half of its outermost plane was moved to the slab's other side. A real one may be compensated otherwise."], "caution": "Some of these results are doubtful; see the notes after them.", "work_of_adhesion_J_per_m2": 2.1, "work_to_part_J_per_m2": 2.1, "work_to_part_before_sides_relax_J_per_m2": 2.63, "work_to_part_by_PET_MAD_J_per_m2": 1.48, "contact_angle_degrees": 90, "metal_surface_energy_J_per_m2": 2.1, "ceramic_surface_energy_mean_of_both_faces_J_per_m2": 1.74, "first_layer_above_highest_ceramic_atom_angstrom": 1.64, "first_layer_to_nearest_ceramic_atom": {"Pd–O": {"least_angstrom": 2.01, "mean_angstrom": 2.53}, "Pd–Mo": {"least_angstrom": 2.54, "mean_angstrom": 3.07}, "Pd–Sr": {"least_angstrom": 3.0, "mean_angstrom": 3.28}}, "in_the_top_angstrom_of_a_cell_of_the_bare_face": "1 O", "area_angstrom2": 44.4, "film_principal_strains": [0.0178, -0.0404], "angle_as_laid_between_film_shortest_in_plane_bond_and_face_shortest_repeat_degrees": 0.0, "k_mesh": [5, 3, 1], "crystals": ["SrMoO₃ is indexed in Pm-3m, with a = 3.961 Å, as DFT relaxed it. It started from the Materials Project's entry mp-18747, which PET-MAD relaxed first."], "structure_relaxed_by_PET_MAD": {"cell_angstrom": [[-5.602, 0.0, 0.0], [0.0, -7.922, 0.0], [0.0, 0.0, 26.273]], "elements": ["O", "O", "Mo", "Mo", "O", "O", "Sr", "Sr", "O", "O", "O", "O", "Mo", "Mo", "O", "O", "Sr", "Sr", "O", "O", "O", "O", "Sr", "Sr", "Mo", "Mo", "O", "O", "O", "O", "Pd", "Pd", "Pd", "Pd", "Pd", "Pd", "Pd", "Pd", "Pd", "Pd", "Pd", "Pd", "Pd", "Pd", "Pd", "Pd", "Pd", "Pd", "Pd", "Pd", "Pd", "Pd", "Pd", "Pd"], "positions_angstrom": [[-3.975, -3.96, 5.5], [-3.975, -7.921, 5.5], [-5.446, -3.958, 6.559], [-5.446, -7.919, 6.559], [-0.023, -1.98, 6.553], [-0.023, -5.941, 6.553], [-2.717, -1.979, 6.534], [-2.717, -5.94, 6.534], [-4.439, -3.962, 8.249], [-4.439, -0.001, 8.249], [-1.554, -3.96, 7.737], [-1.554, -7.921, 7.737], [-2.801, -3.961, 9.346], [-2.801, 0.0, 9.346], [-2.801, -1.98, 9.346], [-2.801, -5.942, 9.346], [0.0, -1.98, 9.346], [0.0, -5.942, 9.346], [-1.158, -3.963, 10.405], [-1.19, -0.002, 10.525], [-4.032, -3.958, 10.933], [-4.037, -7.917, 10.958], [-2.85, -1.96, 12.125], [-2.848, -5.956, 12.125], [-0.018, -3.958, 12.159], [-0.025, -7.919, 12.262], [-5.561, -1.987, 12.078], [-5.568, -5.929, 12.074], [-1.717, -3.956, 12.896], [-1.644, -7.921, 13.171], [-4.692, -9.23, 14.703], [-4.698, -6.632, 14.693], [-4.713, -11.891, 14.55], [-7.494, -9.261, 14.937], [-7.503, -6.603, 14.933], [-7.558, -11.892, 14.892], [-6.035, -10.581, 16.808], [-6.049, -7.931, 16.852], [-6.037, -5.283, 16.805], [-3.294, -10.577, 16.823], [-3.328, -7.933, 16.837], [-3.296, -5.289, 16.821], [-4.668, -9.252, 18.827], [-4.668, -6.612, 18.827], [-4.668, -11.893, 18.827], [-7.469, -9.252, 18.827], [-7.469, -6.612, 18.827], [-7.469, -11.893, 18.827], [-6.068, -10.573, 20.773], [-6.068, -7.932, 20.773], [-6.068, -5.292, 20.773], [-3.268, -10.573, 20.773], [-3.268, -7.932, 20.773], [-3.268, -5.292, 20.773]]}, "structure_relaxed_by_DFT": {"cell_angstrom": [[-5.602, 0.0, 0.0], [0.0, -7.922, 0.0], [0.0, 0.0, 26.273]], "elements": ["O", "O", "Mo", "Mo", "O", "O", "Sr", "Sr", "O", "O", "O", "O", "Mo", "Mo", "O", "O", "Sr", "Sr", "O", "O", "O", "O", "Sr", "Sr", "Mo", "Mo", "O", "O", "O", "O", "Pd", "Pd", "Pd", "Pd", "Pd", "Pd", "Pd", "Pd", "Pd", "Pd", "Pd", "Pd", "Pd", "Pd", "Pd", "Pd", "Pd", "Pd", "Pd", "Pd", "Pd", "Pd", "Pd", "Pd"], "positions_angstrom": [[-3.975, -3.96, 5.5], [-3.975, -7.921, 5.5], [-5.446, -3.958, 6.559], [-5.446, -7.919, 6.559], [-0.023, -1.98, 6.553], [-0.023, -5.941, 6.553], [-2.717, -1.979, 6.534], [-2.717, -5.94, 6.534], [-4.439, -3.962, 8.249], [-4.439, -0.001, 8.249], [-1.554, -3.96, 7.737], [-1.554, -7.921, 7.737], [-2.801, -3.961, 9.346], [-2.801, 0.0, 9.346], [-2.801, -1.98, 9.346], [-2.801, -5.942, 9.346], [0.0, -1.98, 9.346], [0.0, -5.942, 9.346], [-1.151, -3.96, 10.373], [-1.197, -0.002, 10.486], [-4.012, -3.961, 10.949], [-4.038, -7.923, 10.979], [-2.826, -1.957, 12.081], [-2.828, -5.966, 12.083], [0.002, -3.961, 12.152], [0.017, -7.922, 12.293], [-5.534, -2.0, 12.033], [-5.537, -5.923, 12.026], [-1.709, -3.961, 12.821], [-1.648, -7.923, 13.083], [-4.715, -9.23, 14.618], [-4.714, -6.632, 14.617], [-4.758, -11.892, 14.546], [-7.516, -9.254, 14.875], [-7.515, -6.608, 14.874], [-7.609, -11.892, 14.812], [-6.078, -10.579, 16.738], [-6.065, -7.932, 16.774], [-6.078, -5.285, 16.738], [-3.338, -10.572, 16.739], [-3.354, -7.931, 16.762], [-3.337, -5.291, 16.739], [-4.698, -9.252, 18.726], [-4.698, -6.611, 18.726], [-4.698, -11.892, 18.726], [-7.499, -9.252, 18.726], [-7.499, -6.611, 18.726], [-7.499, -11.892, 18.726], [-6.099, -10.572, 20.672], [-6.099, -7.931, 20.672], [-6.099, -5.291, 20.672], [-3.298, -10.572, 20.672], [-3.298, -7.931, 20.672], [-3.298, -5.291, 20.672]]}, "notes_on_the_results": {"known_limit": "There is no Hubbard U, and no spin unless the metal is a magnet, so the oxide's metal ions at the cut face may be poorly described. "}, "run_times": ["search of a film's placings with PET-MAD (54 atoms): 57 s on 16 vCPUs (AMD EPYC).", "r²SCAN+rVV10 relaxation of a slab, 5 runs (24 to 54 atoms): 43 to 141 s each on 16 vCPUs (AMD EPYC, Intel Xeon)."]}